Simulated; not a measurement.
{"formula": "K2S2O7", "space_group": "C2/c", "property": "refractive index and optical absorption", "method": {"name": "r²SCAN by independent particles, moved to HSE06's gap, without excitons, local fields, phonons or spin–orbit coupling", "program": "dft", "known_error": "In our tests on 54 crystals with direct gaps over 1.2 eV, it missed the refractive index measured below the gap by 3% on average, while Abbe numbers were about a quarter too high, and absorption near the edge was often only half the measured."}, "notes": ["The onsets share the error of HSE06's gap. In our tests on 19 crystals other than halides to which it gave over 6 eV, HSE06 missed the measured gap, mostly an edge of absorption, by 0.65 eV on average, and was usually too narrow.", "The remaining notes are on the crystal's structure and ground state.", "The gap in r²SCAN is typically 20 to 30% too narrow, by our tests."], "values": {"refractive_index_at_long_wavelengths": 1.55, "electronic_permittivity": 2.4, "refractive_index_at_589_nm": 1.56, "birefringence_at_long_wavelengths": 0.005, "birefringence_at_589_nm": 0.005, "abbe_number": 82, "onset_of_direct_absorption_at_1_per_μm_eV": 8.53, "onset_above_band_gap_eV": 1.04, "onset_of_direct_absorption_at_10_per_μm_eV": 9.23, "direct_absorption_at_589_nm_per_μm": 0, "efficiency_of_an_ideal_solar_cell_0.5_μm_thick_by_direct_absorption_percent": 0.0}, "structure": {"cell": {"a": 12.314, "b": 7.306, "c": 7.285, "beta": 93.42}, "sites": [["K", "8f", 0.147, 0.148, 0.3564], ["S", "8f", 0.1026, 0.3189, 0.8604], ["O", "4e", 0, 0.5757, 0.25], ["O", "8f", 0.057, 0.2113, 0.0046], ["O", "8f", 0.1523, 0.2054, 0.7246], ["O", "8f", 0.1682, 0.473, 0.9229]], "relaxed_in": "r²SCAN", "starting_structure": "a measured one from the Crystallography Open Database"}, "ground_state": {"method": "r²SCAN", "program": "dft", "energy_above_hull_meV_per_atom": 0, "magnetic_order": "none"}, "notes_on_the_results": {"notes": ["Every transition is moved up by 1.22 eV, which makes the least direct gap 7.54 eV, as in HSE06. The band gap in HSE06 is 7.50 eV, and without phonons nothing is absorbed between the two.", "The transition across r²SCAN's least direct gap, at Γ, is forbidden or nearly so: its Kane energy 2|p|²/m is under 0.01 eV. The first transition at that point whose mean Kane energy is 1 eV or more lies 1.72 eV higher.", "Direct absorption that is under 1 per μm, but can still matter in a thick piece, begins at the least direct gap of 7.54 eV.", "Some polarisation reaches 1 per μm at 8.47 eV, and at 8.60 eV all of them do, a spread of 0.13 eV. The first polarisation lies at 43° from a and the last at 34° from c, 78° apart.", "Up to 15 eV, the mean ε₂, smoothed, has peaks of 3.8 at 10.9 eV and 2.3 at 12.5 eV."]}, "run_times": {"this_property": ["HSE06 single point with band energies (22 atoms, 18 k-points, bands at 5 k-points): 20 s on 16 vCPUs (AMD EPYC).", "r²SCAN single point with independent-particle optics, 2 runs (22 atoms, 50 k-points): 20 s (1 k-point for the optics, 47 empty bands) and 7.1 min (74 empty bands) on 4 vCPUs (AMD EPYC).", "Together these used 35 vCPU-minutes."]}}